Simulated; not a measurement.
{"formula": "DyNiGa4", "space_group": "Cmcm", "property": "relaxed structure and formation energy", "method": {"name": "r²SCAN", "program": "our DFT code", "known_error": "On compounds of trivalent lanthanides with 4f in the core in our tests, it missed measured volumes by 1.5% and five formation enthalpies by 0.1 eV per atom on average. Its competing phases and elements may have used one too. Put on one zero, their energies agreed within 0.13 meV per atom in nine of ten, but about one magnetic run in fifty ended in another state."}, "notes": ["A learned potential took the relaxation's first steps, and DFT finished it. No distortion of lower symmetry was looked for, except any that an order of spins or orbitals brings, so the crystal may be unstable against one.", "The hull is built from a list of measured and predicted phases of these elements, in the same method. Most of those were relaxed by a learned potential and then loosely by DFT, which in a few left the potential's cell as it was.", "The states at the Fermi level are averaged over about 0.1 eV.", "A label such as Ga1 counts that element's sites, in the structure's order.", "Our list of phases has no other structure of this formula, so none was compared.", "Dy is calculated as trivalent, with its 4f electrons held in the core, so their moment and levels are left out. Its PAW file is pslibrary's, regenerated with an added f projector that was set by agreement with VASP.", "Holding 4f in the core leaves false steps in formation energy from one lanthanide to the next. The energy above the hull mostly cancels these steps. A frozen 4f shell overstates the lanthanides' contraction. In our r²SCAN tests against measured cells, insulators' volumes were typically 2% too large with Pr or Nd and 1 to 2% too small with Dy to Tm, against 0.5% too large with Y, La or Lu."], "values": {"formation_energy_eV_per_atom": -0.573, "energy_above_hull_meV_per_atom": 0, "band_gap_eV": 0.0, "states_at_fermi_level_per_eV_per_atom": 0.3, "unenhanced_sommerfeld_coefficient_mJ_per_K2_per_mol_of_atoms": 0.7, "density_g_per_cm3": 8.29, "volume_Å3_per_atom": 16.69, "magnetic_order_without_4f_moments": "none", "dimensions_of_bonding": 3, "is_polar": false, "nearest_neighbours_Å": {"Ni–Ga": 2.32, "Ga–Ga": 2.58, "Dy–Ga": 2.88}, "neighbours": {"Dy": "13 Ga at 2.88 to 3.34 Å and 2 Ni at 3.12 Å", "Ni": "7 Ga (1 at 2.32, 2 at 2.39 and 4 at 2.47 Å) and 2 Dy at 3.12 Å", "Ga1": "8 Ga (4 at 2.82, 2 at 2.84 and 2 at 3.26 Å) and 4 Dy at 3.16 Å [distorted cuboctahedron]", "Ga2": "1 Ni at 2.32 Å, 8 Ga (4 at 2.82 and 4 at 2.97 Å) and 3 Dy (1 at 2.88 and 2 at 3.34 Å) [distorted cuboctahedron]", "Ga3": "3 Ni (1 at 2.39 and 2 at 2.47 Å), 6 Ga at 2.58 to 2.97 Å and 3 Dy (2 at 3.01 and 1 at 3.22 Å)"}, "shortest_distances_of_other_pairs_Å": {"Ni–Ni": 3.92}, "lowest_mixture_of_other_formulas": [{"formula": "Dy3NiGa10", "space_group": "Pmmm", "share_of_atoms": 0.467, "formation_energy_eV_per_atom": -0.592, "structure_is_by_analogy": true}, {"formula": "Ni2Ga3", "space_group": "P-3m1", "share_of_atoms": 0.333, "formation_energy_eV_per_atom": -0.426, "structure_is_from": "the Materials Project"}, {"formula": "DyGa2", "space_group": "P6/mmm", "share_of_atoms": 0.2, "formation_energy_eV_per_atom": -0.769, "structure_is_from": "the Materials Project"}], "energy_above_that_mixture_meV_per_atom": -1}, "structure": {"cell": {"a": 4.056, "b": 15.141, "c": 6.525}, "sites": [["Dy", "4c", 0, 0.3811, 0.25], ["Ni", "4c", 0, 0.7243, 0.25], ["Ga", "4a", 0, 0, 0], ["Ga", "4c", 0, 0.5713, 0.25], ["Ga", "8f", 0, 0.1861, 0.052]], "relaxed_in": "r²SCAN", "before_relaxation": {"source": "a calculated one from the Materials Project", "space_group": "Cmcm", "cell": {"a": 4.125, "b": 15.273, "c": 6.579}, "sites": [["Dy", "4c", 0, 0.3817, 0.25], ["Ni", "4c", 0, 0.7246, 0.25], ["Ga", "4a", 0, 0, 0], ["Ga", "4c", 0, 0.5723, 0.25], ["Ga", "8f", 0, 0.1864, 0.051]]}}, "notes_on_the_results": {"notes": ["The formation energy is relative to hcp Dy (taken without spin, though weak 5d moments would lower it by about 20 meV per atom), ferromagnetic fcc Ni and α-Ga.", "The relaxed crystal is itself among the listed phases, one from the Materials Project, and the Materials Project or the COD lists a sample in its space group.", "No lower state came from starting with parallel or opposed spins."]}, "run_times": {"relaxation_and_ground_state": ["The learned potential PET-OMat, first guess at the structure, which DFT may not use (12 atoms): 13 s on 4 vCPUs (AMD EPYC).", "Our DFT code, r²SCAN single point, 10 runs: from 8 s (12 atoms, 162 k-points, light settings) to 50 s (24 atoms, 96 k-points, spin-polarised, light settings) on 4 vCPUs, summing to 3.6 min.", "Our DFT code, r²SCAN single point, 3 runs (24 atoms, spin-polarised, light settings): from 14 s to 21 s (both of those: 100 k-points) on 16 vCPUs (AMD EPYC), summing to 54 s.", "Our DFT code, r²SCAN relaxation, 2 runs (12 atoms): 31 s (200 k-points, 6 steps) and 46 s (480 k-points, 3 steps) on 4 vCPUs (Intel Xeon 6975P-C).", "Our DFT code, r²SCAN single point with band energies (12 atoms, 240 k-points, bands at 217 k-points): 16 s on 16 vCPUs (Intel Xeon).", "Together these used 39 vCPU-minutes."]}}